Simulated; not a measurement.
{"material": "amorphous HfSiO₄ on 4H-SiC", "family": "amorphous insulators on GaN and silicon carbide", "design": {"channel": "4H-SiC", "host": "Hf", "guest": "Si", "share": 0.5, "nitrogen": 0}, "what": "one periodic stack of amorphous HfSiO₄ and 4H-SiC(0001), with two interfaces", "formula": "Hf17C120H24O80Si137", "method": "Quenched from the melt with the learned potential PET-MAD, and partly relaxed in r²SCAN with the channel's inner planes held. The barriers use this stack's line-up, HSE06 edges for the channel, and dielectric-dependent PBE0 edges for the vibrating glass. The channel is two mirrored halves, whose backs are capped with hydrogen and face each other across a gap.", "check_against_measurements": {"summary": "Barriers for holes were compared with 18 photoemission values from three groups, mostly of simple oxides on GaN. A change of insulator within one group's values was 0.63 eV off, against 1.03 eV for predicting no change, but among the metal oxides alone it was hardly better than predicting no change. Barriers for electrons failed the same check (1.6 eV off, no better than no change), and oxynitrides, the interface's own dipole and the other properties are unchecked.", "properties": {"barrier for holes": {"bar": "missed, with an error in a change of 0.63 eV, where 0.5 was allowed and predicting no change gives 1.03", "least_change_taken_as_resolved": "0.65 eV"}}, "failed": {"barrier for electrons": "an error in a change of 1.63 eV, against a bar of 0.50 and 1.60 for predicting no change"}}, "known_limit": "Against 12 measured cases on GaN and SiC, ten of this method's conduction edges were within about 0.8 eV, as often high as low. MgO's was about 3 eV too low, and that of an oxide of Al and Ti 1.5 eV too high. So a change in the barrier for electrons between insulators was no better than predicting none.", "caveats": ["By our own rule, a cell is partly crystallised if its cations' strongest Bragg peak is over half a perfect crystal's. Glassy ones have 0.15 to 0.4 of it, and some lie between.", "The hybrid's gaps of these glasses can miss those of real films by about 2 eV either way. Silica's is 9.9 eV against a measured 8.9 (Afanas'ev and Stesmans, 2000), and MgO's barriers on GaN are 2.3 eV for holes and 0.1 for electrons, against a measured 1.2 and 2.8 (Supardan and colleagues, 2019)."], "against_photoemission": "This very pair wasn't compared. In the check's Al₂Hf₂O₇ on 4H-SiC, the insulator's conduction edge over the channel's valence edge is 0.24 eV below one group's measured value, and the barrier for holes is 1.01 eV above one group's measured value. In the check's HfO₂ on 4H-SiC, the insulator's conduction edge over the channel's valence edge is 0.23 eV above one group's measured value, and the barrier for holes is 0.57 eV above one group's measured value. In the check's SiO₂ on 4H-SiC, the insulator's conduction edge over the channel's valence edge is 0.13 eV above one group's measured value, and the barrier for holes is 0.88 eV above one group's measured value. This design may miss by another amount.", "quench_ps": 13.8, "partly_crystallised": false, "strongest_bragg_peak_of_the_cations": 0.381, "barriers_ev": {"electrons": 1.814, "holes": 2.609}, "r2scan_gap_at_one_k_point_ev": 1.5, "largest_force_left_ev_angstrom": 0.053, "structure_from_learned_potential": {"lattice_angstrom": [[9.228, 5.328, 0.0], [-9.228, 5.328, 0.0], [0.0, 0.0, 47.148]], "sites_fractional": [["Si", 0.0062, 0.4963, 0.5826], ["Si", 0.173, 0.8337, 0.5815], ["Si", 0.0006, 0.0044, 0.5824], ["Si", 0.1659, 0.3323, 0.5796], ["Si", 0.3367, 0.6693, 0.5798], ["Si", 0.3369, 0.1701, 0.5823], ["Si", 0.4967, 0.5041, 0.5823], ["Si", 0.6727, 0.8424, 0.5824], ["Si", 0.4999, 0.9983, 0.58], ["Si", 0.6581, 0.3261, 0.5835], ["Si", 0.8339, 0.6665, 0.5752], ["Si", 0.8322, 0.1678, 0.58], ["C", 0.166, 0.6653, 0.5677], ["C", 0.3338, 0.0022, 0.5675], ["C", 0.1688, 0.1659, 0.5683], ["C", 0.3323, 0.5008, 0.5672], ["C", 0.5043, 0.8341, 0.567], ["C", 0.501, 0.3381, 0.5686], ["C", 0.6682, 0.6699, 0.569], ["C", 0.8366, 0.0028, 0.567], ["C", 0.6647, 0.1672, 0.5677], ["C", 0.8335, 0.4965, 0.5714], ["C", 0.0029, 0.8349, 0.5698], ["C", 0.9997, 0.333, 0.5667], ["Si", 0.1666, 0.6661, 0.5278], ["Si", 0.3336, 0.0006, 0.5279], ["Si", 0.167, 0.1665, 0.5281], ["Si", 0.333, 0.5, 0.5276], ["Si", 0.5012, 0.8338, 0.5276], ["Si", 0.4997, 0.3337, 0.5284], ["Si", 0.6664, 0.6674, 0.5277], ["Si", 0.8338, 0.0008, 0.5277], ["Si", 0.6656, 0.1665, 0.5279], ["Si", 0.8331, 0.4984, 0.5282], ["Si", 0.0011, 0.8344, 0.5278], ["Si", 0.0003, 0.3335, 0.5274], ["C", 0.1667, 0.5, 0.5146], ["C", 0.3333, 0.8333, 0.5146], ["C", 0.1667, 1.0, 0.5146], ["C", 0.3333, 0.3333, 0.5146], ["C", 0.5, 0.6667, 0.5146], ["C", 0.5, 0.1667, 0.5146], ["C", 0.6667, 0.5, 0.5146], ["C", 0.8333, 0.8333, 0.5146], ["C", 0.6667, 1.0, 0.5146], ["C", 0.8333, 0.3333, 0.5146], ["C", 0.0, 0.6667, 0.5146], ["C", 0.0, 0.1667, 0.5146], ["Si", 0.1667, 0.5, 0.4744], ["Si", 0.3333, 0.8333, 0.4744], ["Si", 0.1667, 1.0, 0.4744], ["Si", 0.3333, 0.3333, 0.4744], ["Si", 0.5, 0.6667, 0.4744], ["Si", 0.5, 0.1667, 0.4744], ["Si", 0.6667, 0.5, 0.4744], ["Si", 0.8333, 0.8333, 0.4744], ["Si", 0.6667, 1.0, 0.4744], ["Si", 0.8333, 0.3333, 0.4744], ["Si", 0.0, 0.6667, 0.4744], ["Si", 0.0, 0.1667, 0.4744], ["C", 0.1667, 0.6667, 0.4611], ["C", 0.3333, 0.0, 0.4611], ["C", 0.1667, 0.1667, 0.4611], ["C", 0.3333, 0.5, 0.4611], ["C", 0.5, 0.8333, 0.4611], ["C", 0.5, 0.3333, 0.4611], ["C", 0.6667, 0.6667, 0.4611], ["C", 0.8333, 0.0, 0.4611], ["C", 0.6667, 0.1667, 0.4611], ["C", 0.8333, 0.5, 0.4611], ["C", 0.0, 0.8333, 0.4611], ["C", 0.0, 0.3333, 0.4611], ["Si", 0.1667, 0.6667, 0.421], ["Si", 0.3333, 0.0, 0.421], ["Si", 0.1667, 0.1667, 0.421], ["Si", 0.3333, 0.5, 0.421], ["Si", 0.5, 0.8333, 0.421], ["Si", 0.5, 0.3333, 0.421], ["Si", 0.6667, 0.6667, 0.421], ["Si", 0.8333, 0.0, 0.421], ["Si", 0.6667, 0.1667, 0.421], ["Si", 0.8333, 0.5, 0.421], ["Si", 0.0, 0.8333, 0.421], ["Si", 0.0, 0.3333, 0.421], ["C", 1.0, 0.5, 0.4078], ["C", 0.1667, 0.8333, 0.4078], ["C", 0.0, 0.0, 0.4078], ["C", 0.1667, 0.3333, 0.4078], ["C", 0.3333, 0.6667, 0.4078], ["C", 0.3333, 0.1667, 0.4078], ["C", 0.5, 0.5, 0.4078], ["C", 0.6667, 0.8333, 0.4078], ["C", 0.5, 1.0, 0.4078], ["C", 0.6667, 0.3333, 0.4078], ["C", 0.8333, 0.6667, 0.4078], ["C", 0.8333, 0.1667, 0.4078], ["Si", 1.0, 0.5, 0.3676], ["Si", 0.1667, 0.8333, 0.3676], ["Si", 0.0, 0.0, 0.3676], ["Si", 0.1667, 0.3333, 0.3676], ["Si", 0.3333, 0.6667, 0.3676], ["Si", 0.3333, 0.1667, 0.3676], ["Si", 0.5, 0.5, 0.3676], ["Si", 0.6667, 0.8333, 0.3676], ["Si", 0.5, 1.0, 0.3676], ["Si", 0.6667, 0.3333, 0.3676], ["Si", 0.8333, 0.6667, 0.3676], ["Si", 0.8333, 0.1667, 0.3676], ["C", 0.1667, 0.6667, 0.3542], ["C", 0.3333, 0.0, 0.3542], ["C", 0.1667, 0.1667, 0.3542], ["C", 0.3333, 0.5, 0.3542], ["C", 0.5, 0.8333, 0.3542], ["C", 0.5, 0.3333, 0.3542], ["C", 0.6667, 0.6667, 0.3542], ["C", 0.8333, 0.0, 0.3542], ["C", 0.6667, 0.1667, 0.3542], ["C", 0.8333, 0.5, 0.3542], ["C", 0.0, 0.8333, 0.3542], ["C", 0.0, 0.3333, 0.3542], ["H", 0.1667, 0.6667, 0.3316], ["H", 0.3333, 0.0, 0.3316], ["H", 0.1667, 0.1667, 0.3316], ["H", 0.3333, 0.5, 0.3316], ["H", 0.5, 0.8333, 0.3316], ["H", 0.5, 0.3333, 0.3316], ["H", 0.6667, 0.6667, 0.3316], ["H", 0.8333, 0.0, 0.3316], ["H", 0.6667, 0.1667, 0.3316], ["H", 0.8333, 0.5, 0.3316], ["H", 0.0, 0.8333, 0.3316], ["H", 0.0, 0.3333, 0.3316], ["Si", 0.9987, 0.5046, 0.9994], ["Si", 0.1663, 0.8398, 0.9999], ["Si", 0.0001, 0.0045, 0.0002], ["Si", 0.1654, 0.3359, 0.0003], ["Si", 0.3327, 0.6711, 0.0001], ["Si", 0.3318, 0.1704, 0.0007], ["Si", 0.5001, 0.5079, 0.9985], ["Si", 0.666, 0.8401, 0.001], ["Si", 0.499, 0.0055, 0.999], ["Si", 0.6635, 0.3388, 0.0006], ["Si", 0.8333, 0.673, 0.9994], ["Si", 0.8287, 0.1734, 0.9984], ["C", 0.1656, 0.6719, 0.0127], ["C", 0.3331, 0.0039, 0.0135], ["C", 0.1654, 0.1702, 0.0137], ["C", 0.333, 0.5038, 0.013], ["C", 0.4984, 0.838, 0.0129], ["C", 0.4971, 0.3394, 0.0126], ["C", 0.6664, 0.6714, 0.0133], ["C", 0.8341, 0.0073, 0.0123], ["C", 0.6642, 0.1712, 0.0136], ["C", 0.8329, 0.5054, 0.0125], ["C", 0.999, 0.8371, 0.0134], ["C", 0.9981, 0.3369, 0.0127], ["Si", 0.1664, 0.6677, 0.0531], ["Si", 0.3336, 0.0005, 0.0534], ["Si", 0.1663, 0.1672, 0.0536], ["Si", 0.3336, 0.5006, 0.0532], ["Si", 0.4995, 0.8342, 0.0532], ["Si", 0.4992, 0.3344, 0.0532], ["Si", 0.6665, 0.6671, 0.0533], ["Si", 0.8338, 0.0018, 0.053], ["Si", 0.6663, 0.1673, 0.0533], ["Si", 0.8336, 0.501, 0.0531], ["Si", 0.9997, 0.8337, 0.0534], ["Si", 0.9993, 0.3337, 0.053], ["C", 0.1667, 0.5, 0.0666], ["C", 0.3333, 0.8333, 0.0666], ["C", 0.1667, 1.0, 0.0666], ["C", 0.3333, 0.3333, 0.0666], ["C", 0.5, 0.6667, 0.0666], ["C", 0.5, 0.1667, 0.0666], ["C", 0.6667, 0.5, 0.0666], ["C", 0.8333, 0.8333, 0.0666], ["C", 0.6667, 1.0, 0.0666], ["C", 0.8333, 0.3333, 0.0666], ["C", 0.0, 0.6667, 0.0666], ["C", 0.0, 0.1667, 0.0666], ["Si", 0.1667, 0.5, 0.1068], ["Si", 0.3333, 0.8333, 0.1068], ["Si", 0.1667, 1.0, 0.1068], ["Si", 0.3333, 0.3333, 0.1068], ["Si", 0.5, 0.6667, 0.1068], ["Si", 0.5, 0.1667, 0.1068], ["Si", 0.6667, 0.5, 0.1068], ["Si", 0.8333, 0.8333, 0.1068], ["Si", 0.6667, 1.0, 0.1068], ["Si", 0.8333, 0.3333, 0.1068], ["Si", 0.0, 0.6667, 0.1068], ["Si", 0.0, 0.1667, 0.1068], ["C", 0.1667, 0.6667, 0.1202], ["C", 0.3333, 0.0, 0.1202], ["C", 0.1667, 0.1667, 0.1202], ["C", 0.3333, 0.5, 0.1202], ["C", 0.5, 0.8333, 0.1202], ["C", 0.5, 0.3333, 0.1202], ["C", 0.6667, 0.6667, 0.1202], ["C", 0.8333, 0.0, 0.1202], ["C", 0.6667, 0.1667, 0.1202], ["C", 0.8333, 0.5, 0.1202], ["C", 0.0, 0.8333, 0.1202], ["C", 0.0, 0.3333, 0.1202], ["Si", 0.1667, 0.6667, 0.1602], ["Si", 0.3333, 0.0, 0.1602], ["Si", 0.1667, 0.1667, 0.1602], ["Si", 0.3333, 0.5, 0.1602], ["Si", 0.5, 0.8333, 0.1602], ["Si", 0.5, 0.3333, 0.1602], ["Si", 0.6667, 0.6667, 0.1602], ["Si", 0.8333, 0.0, 0.1602], ["Si", 0.6667, 0.1667, 0.1602], ["Si", 0.8333, 0.5, 0.1602], ["Si", 0.0, 0.8333, 0.1602], ["Si", 0.0, 0.3333, 0.1602], ["C", 1.0, 0.5, 0.1734], ["C", 0.1667, 0.8333, 0.1734], ["C", 0.0, 0.0, 0.1734], ["C", 0.1667, 0.3333, 0.1734], ["C", 0.3333, 0.6667, 0.1734], ["C", 0.3333, 0.1667, 0.1734], ["C", 0.5, 0.5, 0.1734], ["C", 0.6667, 0.8333, 0.1734], ["C", 0.5, 1.0, 0.1734], ["C", 0.6667, 0.3333, 0.1734], ["C", 0.8333, 0.6667, 0.1734], ["C", 0.8333, 0.1667, 0.1734], ["Si", 1.0, 0.5, 0.2136], ["Si", 0.1667, 0.8333, 0.2136], ["Si", 0.0, 0.0, 0.2136], ["Si", 0.1667, 0.3333, 0.2136], ["Si", 0.3333, 0.6667, 0.2136], ["Si", 0.3333, 0.1667, 0.2136], ["Si", 0.5, 0.5, 0.2136], ["Si", 0.6667, 0.8333, 0.2136], ["Si", 0.5, 1.0, 0.2136], ["Si", 0.6667, 0.3333, 0.2136], ["Si", 0.8333, 0.6667, 0.2136], ["Si", 0.8333, 0.1667, 0.2136], ["C", 0.1667, 0.6667, 0.227], ["C", 0.3333, 0.0, 0.227], ["C", 0.1667, 0.1667, 0.227], ["C", 0.3333, 0.5, 0.227], ["C", 0.5, 0.8333, 0.227], ["C", 0.5, 0.3333, 0.227], ["C", 0.6667, 0.6667, 0.227], ["C", 0.8333, 0.0, 0.227], ["C", 0.6667, 0.1667, 0.227], ["C", 0.8333, 0.5, 0.227], ["C", 0.0, 0.8333, 0.227], ["C", 0.0, 0.3333, 0.227], ["H", 0.1667, 0.6667, 0.2497], ["H", 0.3333, 0.0, 0.2497], ["H", 0.1667, 0.1667, 0.2497], ["H", 0.3333, 0.5, 0.2497], ["H", 0.5, 0.8333, 0.2497], ["H", 0.5, 0.3333, 0.2497], ["H", 0.6667, 0.6667, 0.2497], ["H", 0.8333, 0.0, 0.2497], ["H", 0.6667, 0.1667, 0.2497], ["H", 0.8333, 0.5, 0.2497], ["H", 0.0, 0.8333, 0.2497], ["H", 0.0, 0.3333, 0.2497], ["O", 0.4573, 0.1228, 0.6631], ["O", 0.2567, 0.7936, 0.8824], ["O", 0.8304, 0.1703, 0.614], ["O", 0.4879, 0.5302, 0.6154], ["O", 0.4161, 0.8653, 0.7172], ["Hf", 0.3413, 0.9613, 0.6904], ["O", 0.3649, 0.9219, 0.7787], ["O", 0.1623, 0.2561, 0.7283], ["O", 0.7904, 0.3414, 0.9138], ["O", 0.3078, 0.0979, 0.868], ["O", 0.289, 0.665, 0.7602], ["O", 0.7951, 0.9456, 0.6767], ["O", 0.9833, 0.2465, 0.7872], ["O", 0.5847, 0.5887, 0.8055], ["O", 0.3539, 0.1826, 0.6167], ["O", 0.2643, 0.4425, 0.7939], ["Si", 0.6775, 0.9199, 0.8874], ["Si", 0.343, 0.8326, 0.6286], ["Si", 0.8263, 0.2656, 0.8887], ["O", 0.5505, 0.6673, 0.6807], ["O", 0.322, 0.6606, 0.9652], ["O", 0.2148, 0.4979, 0.657], ["O", 0.0215, 0.0054, 0.9652], ["Si", 0.5853, 0.3505, 0.7448], ["O", 0.2941, 0.3092, 0.8449], ["Si", 0.3124, 0.1619, 0.9016], ["O", 0.9876, 0.2882, 0.8901], ["O", 0.0511, 0.3094, 0.8358], ["Hf", 0.2817, 0.0424, 0.7683], ["O", 0.4612, 0.1543, 0.9105], ["Hf", 0.1941, 0.373, 0.8713], ["O", 0.3155, 0.1355, 0.8075], ["O", 0.2824, 0.3331, 0.6842], ["O", 0.8314, 0.7256, 0.7122], ["O", 0.7134, 0.8207, 0.9076], ["O", 0.9944, 0.0063, 0.6167], ["O", 0.5382, 0.2956, 0.8421], ["Hf", 0.8498, 0.0295, 0.6396], ["O", 0.8097, 0.1805, 0.964], ["O", 0.4723, 0.3794, 0.7253], ["O", 0.8284, 0.6846, 0.9643], ["O", 0.9666, 0.5594, 0.7501], ["O", 0.1328, 0.8453, 0.6841], ["Hf", 0.5391, 0.9879, 0.8033], ["Si", 0.3103, 0.2639, 0.7133], ["O", 0.4962, 0.8227, 0.8844], ["O", 0.4873, 0.0114, 0.8426], ["O", 0.0554, 0.0146, 0.7685], ["O", 0.6911, 0.2104, 0.8085], ["Si", 0.9889, 0.8933, 0.7952], ["O", 0.4864, 0.1986, 0.7601], ["O", 0.5141, 0.5312, 0.9635], ["Si", 0.0821, 0.3907, 0.6361], ["Si", 0.3219, 0.6856, 0.8809], ["Si", 0.6958, 0.3255, 0.831], ["O", 0.0111, 0.5099, 0.9645], ["O", 0.634, 0.3019, 0.6177], ["Si", 0.1677, 0.0095, 0.953], ["O", 0.3568, 0.8314, 0.6614], ["O", 0.7171, 0.3474, 0.727], ["O", 0.9743, 0.512, 0.6988], ["Hf", 0.4296, 0.9915, 0.8803], ["O", 0.1672, 0.3425, 0.9653], ["O", 0.1965, 0.8311, 0.6157], ["O", 0.4581, 0.7762, 0.8097], ["O", 0.2918, 0.5767, 0.8551], ["O", 0.9863, 0.2646, 0.6597], ["O", 0.1174, 0.8555, 0.7993], ["O", 0.1575, 0.3303, 0.6139], ["O", 0.6694, 0.4874, 0.7655], ["Hf", 0.87, 0.0951, 0.8237], ["O", 0.5248, 0.7096, 0.7418], ["Hf", 0.1223, 0.3907, 0.6964], ["O", 0.0181, 0.4771, 0.6172], ["O", 0.8502, 0.737, 0.7873], ["Hf", 0.4441, 0.6276, 0.7861], ["Hf", 0.428, 0.5092, 0.6568], ["O", 0.8058, 0.983, 0.7343], ["Si", 0.379, 0.7112, 0.7302], ["O", 0.7628, 0.9797, 0.8582], ["Hf", 0.008, 0.7174, 0.7131], ["Si", 0.1037, 0.3943, 0.8049], ["Si", 0.4923, 0.2462, 0.6398], ["Hf", 0.1676, 0.5005, 0.9449], ["O", 0.3107, 0.1528, 0.9659], ["O", 0.7842, 0.3035, 0.858], ["O", 0.9516, 0.3066, 0.7284], ["Si", 0.3629, 0.2104, 0.8379], ["O", 0.9654, 0.9803, 0.8204], ["O", 0.5179, 0.3866, 0.6568], ["O", 0.4813, 0.9771, 0.6142], ["O", 0.2588, 0.5599, 0.9058], ["O", 0.2919, 0.1047, 0.7172], ["O", 0.1806, 0.027, 0.9189], ["Hf", 0.653, 0.193, 0.9423], ["Si", 0.7193, 0.5738, 0.7953], ["O", 0.2902, 0.2989, 0.9007], ["O", 0.1478, 0.8372, 0.7436], ["Hf", 0.9709, 0.138, 0.751], ["O", 0.6918, 0.8651, 0.6162], ["O", 0.7284, 0.9946, 0.7944], ["Si", 0.892, 0.4217, 0.7278], ["O", 0.1662, 0.8641, 0.9649], ["O", 0.7709, 0.49, 0.8175], ["O", 0.6544, 0.3403, 0.9661], ["O", 0.3406, 0.6903, 0.6141], ["O", 0.0759, 0.5289, 0.8024], ["Hf", 0.7049, 0.8065, 0.7083], ["O", 0.684, 0.079, 0.8983], ["Hf", 0.6774, 0.6998, 0.944], ["O", 0.6676, 0.843, 0.9662], ["O", 0.2728, 0.574, 0.7106], ["O", 0.5044, 0.0168, 0.9645], ["Hf", 0.1371, 0.7, 0.7772]]}, "structure_after_r2scan": {"lattice_angstrom": [[9.228, 5.328, 0.0], [-9.228, 5.328, 0.0], [0.0, 0.0, 47.148]], "sites_fractional": [["Si", 0.0061, 0.4924, 0.5831], ["Si", 0.1729, 0.8302, 0.5818], ["Si", 0.0005, 0.0007, 0.5823], ["Si", 0.1659, 0.3288, 0.5795], ["Si", 0.3362, 0.665, 0.5795], ["Si", 0.3368, 0.1663, 0.5824], ["Si", 0.4971, 0.4999, 0.5822], ["Si", 0.6713, 0.838, 0.5821], ["Si", 0.4996, 0.9947, 0.58], ["Si", 0.6579, 0.3219, 0.5836], ["Si", 0.8334, 0.6635, 0.5758], ["Si", 0.8322, 0.1641, 0.5803], ["C", 0.1653, 0.6618, 0.5678], ["C", 0.3336, 0.9991, 0.5677], ["C", 0.169, 0.163, 0.5684], ["C", 0.3323, 0.4973, 0.5672], ["C", 0.5034, 0.8308, 0.5668], ["C", 0.501, 0.3344, 0.5686], ["C", 0.6676, 0.6664, 0.5687], ["C", 0.8362, 0.9995, 0.5671], ["C", 0.6651, 0.1638, 0.5678], ["C", 0.8334, 0.4936, 0.5719], ["C", 0.003, 0.8316, 0.5698], ["C", 0.9996, 0.33, 0.5669], ["Si", 0.1664, 0.6653, 0.528], ["Si", 0.3334, 0.0001, 0.528], ["Si", 0.167, 0.1659, 0.5282], ["Si", 0.3329, 0.4993, 0.5276], ["Si", 0.5012, 0.8334, 0.5276], ["Si", 0.4996, 0.3329, 0.5285], ["Si", 0.6663, 0.6669, 0.5277], ["Si", 0.8338, 0.0004, 0.5278], ["Si", 0.6655, 0.1657, 0.528], ["Si", 0.8331, 0.4981, 0.5281], ["Si", 0.001, 0.8338, 0.5278], ["Si", 0.0003, 0.3331, 0.5276], ["C", 0.1667, 0.5, 0.5146], ["C", 0.3333, 0.8333, 0.5146], ["C", 0.1667, 1.0, 0.5146], ["C", 0.3333, 0.3333, 0.5146], ["C", 0.5, 0.6667, 0.5146], ["C", 0.5, 0.1667, 0.5146], ["C", 0.6667, 0.5, 0.5146], ["C", 0.8333, 0.8333, 0.5146], ["C", 0.6667, 1.0, 0.5146], ["C", 0.8333, 0.3333, 0.5146], ["C", 0.0, 0.6667, 0.5146], ["C", 0.0, 0.1667, 0.5146], ["Si", 0.1667, 0.5, 0.4744], ["Si", 0.3333, 0.8333, 0.4744], ["Si", 0.1667, 1.0, 0.4744], ["Si", 0.3333, 0.3333, 0.4744], ["Si", 0.5, 0.6667, 0.4744], ["Si", 0.5, 0.1667, 0.4744], ["Si", 0.6667, 0.5, 0.4744], ["Si", 0.8333, 0.8333, 0.4744], ["Si", 0.6667, 1.0, 0.4744], ["Si", 0.8333, 0.3333, 0.4744], ["Si", 0.0, 0.6667, 0.4744], ["Si", 0.0, 0.1667, 0.4744], ["C", 0.1667, 0.6667, 0.4611], ["C", 0.3333, 0.0, 0.4611], ["C", 0.1667, 0.1667, 0.4611], ["C", 0.3333, 0.5, 0.4611], ["C", 0.5, 0.8333, 0.4611], ["C", 0.5, 0.3333, 0.4611], ["C", 0.6667, 0.6667, 0.4611], ["C", 0.8333, 0.0, 0.4611], ["C", 0.6667, 0.1667, 0.4611], ["C", 0.8333, 0.5, 0.4611], ["C", 0.0, 0.8333, 0.4611], ["C", 0.0, 0.3333, 0.4611], ["Si", 0.1667, 0.6667, 0.421], ["Si", 0.3333, 0.0, 0.421], ["Si", 0.1667, 0.1667, 0.421], ["Si", 0.3333, 0.5, 0.421], ["Si", 0.5, 0.8333, 0.421], ["Si", 0.5, 0.3333, 0.421], ["Si", 0.6667, 0.6667, 0.421], ["Si", 0.8333, 0.0, 0.421], ["Si", 0.6667, 0.1667, 0.421], ["Si", 0.8333, 0.5, 0.421], ["Si", 0.0, 0.8333, 0.421], ["Si", 0.0, 0.3333, 0.421], ["C", 1.0, 0.5, 0.4078], ["C", 0.1667, 0.8333, 0.4078], ["C", 0.0, 0.0, 0.4078], ["C", 0.1667, 0.3333, 0.4078], ["C", 0.3333, 0.6667, 0.4078], ["C", 0.3333, 0.1667, 0.4078], ["C", 0.5, 0.5, 0.4078], ["C", 0.6667, 0.8333, 0.4078], ["C", 0.5, 1.0, 0.4078], ["C", 0.6667, 0.3333, 0.4078], ["C", 0.8333, 0.6667, 0.4078], ["C", 0.8333, 0.1667, 0.4078], ["Si", 1.0, 0.5, 0.3676], ["Si", 0.1667, 0.8333, 0.3676], ["Si", 0.0, 0.0, 0.3676], ["Si", 0.1667, 0.3333, 0.3676], ["Si", 0.3333, 0.6667, 0.3676], ["Si", 0.3333, 0.1667, 0.3676], ["Si", 0.5, 0.5, 0.3676], ["Si", 0.6667, 0.8333, 0.3676], ["Si", 0.5, 1.0, 0.3676], ["Si", 0.6667, 0.3333, 0.3676], ["Si", 0.8333, 0.6667, 0.3676], ["Si", 0.8333, 0.1667, 0.3676], ["C", 0.1667, 0.6667, 0.3542], ["C", 0.3333, 0.0, 0.3542], ["C", 0.1667, 0.1667, 0.3542], ["C", 0.3333, 0.5, 0.3542], ["C", 0.5, 0.8333, 0.3542], ["C", 0.5, 0.3333, 0.3542], ["C", 0.6667, 0.6667, 0.3542], ["C", 0.8333, 0.0, 0.3542], ["C", 0.6667, 0.1667, 0.3542], ["C", 0.8333, 0.5, 0.3542], ["C", 0.0, 0.8333, 0.3542], ["C", 0.0, 0.3333, 0.3542], ["H", 0.1667, 0.6667, 0.3316], ["H", 0.3333, 0.0, 0.3316], ["H", 0.1667, 0.1667, 0.3316], ["H", 0.3333, 0.5, 0.3316], ["H", 0.5, 0.8333, 0.3316], ["H", 0.5, 0.3333, 0.3316], ["H", 0.6667, 0.6667, 0.3316], ["H", 0.8333, 0.0, 0.3316], ["H", 0.6667, 0.1667, 0.3316], ["H", 0.8333, 0.5, 0.3316], ["H", 0.0, 0.8333, 0.3316], ["H", 0.0, 0.3333, 0.3316], ["Si", 0.9985, 0.5017, 0.9998], ["Si", 0.1662, 0.8365, 0.0005], ["Si", 0.0007, 0.0015, 0.0001], ["Si", 0.1652, 0.3334, 0.0007], ["Si", 0.332, 0.6678, 0.0003], ["Si", 0.3314, 0.167, 0.0006], ["Si", 0.5001, 0.5049, 0.9989], ["Si", 0.6661, 0.8368, 0.001], ["Si", 0.4986, 0.002, 0.9995], ["Si", 0.6639, 0.3355, 0.0006], ["Si", 0.8335, 0.6704, 0.0001], ["Si", 0.8291, 0.1695, 0.9992], ["C", 0.1657, 0.6693, 0.013], ["C", 0.3332, 0.0015, 0.0138], ["C", 0.1656, 0.1681, 0.0137], ["C", 0.3331, 0.5014, 0.0132], ["C", 0.4984, 0.8349, 0.0129], ["C", 0.4973, 0.3362, 0.0125], ["C", 0.6664, 0.6691, 0.0137], ["C", 0.8344, 0.0039, 0.0124], ["C", 0.6643, 0.1686, 0.0139], ["C", 0.8325, 0.5025, 0.0127], ["C", 0.9992, 0.8347, 0.0137], ["C", 0.998, 0.3343, 0.0131], ["Si", 0.1664, 0.6673, 0.0532], ["Si", 0.3336, 0.0002, 0.0534], ["Si", 0.1663, 0.1668, 0.0535], ["Si", 0.3337, 0.5002, 0.0532], ["Si", 0.4994, 0.8335, 0.0532], ["Si", 0.4991, 0.3337, 0.0531], ["Si", 0.6664, 0.6667, 0.0534], ["Si", 0.834, 0.001, 0.053], ["Si", 0.6661, 0.1669, 0.0534], ["Si", 0.8334, 0.5004, 0.0531], ["Si", 0.9996, 0.8334, 0.0535], ["Si", 0.9992, 0.3332, 0.0531], ["C", 0.1667, 0.5, 0.0666], ["C", 0.3333, 0.8333, 0.0666], ["C", 0.1667, 1.0, 0.0666], ["C", 0.3333, 0.3333, 0.0666], ["C", 0.5, 0.6667, 0.0666], ["C", 0.5, 0.1667, 0.0666], ["C", 0.6667, 0.5, 0.0666], ["C", 0.8333, 0.8333, 0.0666], ["C", 0.6667, 1.0, 0.0666], ["C", 0.8333, 0.3333, 0.0666], ["C", 0.0, 0.6667, 0.0666], ["C", 0.0, 0.1667, 0.0666], ["Si", 0.1667, 0.5, 0.1068], ["Si", 0.3333, 0.8333, 0.1068], ["Si", 0.1667, 1.0, 0.1068], ["Si", 0.3333, 0.3333, 0.1068], ["Si", 0.5, 0.6667, 0.1068], ["Si", 0.5, 0.1667, 0.1068], ["Si", 0.6667, 0.5, 0.1068], ["Si", 0.8333, 0.8333, 0.1068], ["Si", 0.6667, 1.0, 0.1068], ["Si", 0.8333, 0.3333, 0.1068], ["Si", 0.0, 0.6667, 0.1068], ["Si", 0.0, 0.1667, 0.1068], ["C", 0.1667, 0.6667, 0.1202], ["C", 0.3333, 0.0, 0.1202], ["C", 0.1667, 0.1667, 0.1202], ["C", 0.3333, 0.5, 0.1202], ["C", 0.5, 0.8333, 0.1202], ["C", 0.5, 0.3333, 0.1202], ["C", 0.6667, 0.6667, 0.1202], ["C", 0.8333, 0.0, 0.1202], ["C", 0.6667, 0.1667, 0.1202], ["C", 0.8333, 0.5, 0.1202], ["C", 0.0, 0.8333, 0.1202], ["C", 0.0, 0.3333, 0.1202], ["Si", 0.1667, 0.6667, 0.1602], ["Si", 0.3333, 0.0, 0.1602], ["Si", 0.1667, 0.1667, 0.1602], ["Si", 0.3333, 0.5, 0.1602], ["Si", 0.5, 0.8333, 0.1602], ["Si", 0.5, 0.3333, 0.1602], ["Si", 0.6667, 0.6667, 0.1602], ["Si", 0.8333, 0.0, 0.1602], ["Si", 0.6667, 0.1667, 0.1602], ["Si", 0.8333, 0.5, 0.1602], ["Si", 0.0, 0.8333, 0.1602], ["Si", 0.0, 0.3333, 0.1602], ["C", 1.0, 0.5, 0.1734], ["C", 0.1667, 0.8333, 0.1734], ["C", 0.0, 0.0, 0.1734], ["C", 0.1667, 0.3333, 0.1734], ["C", 0.3333, 0.6667, 0.1734], ["C", 0.3333, 0.1667, 0.1734], ["C", 0.5, 0.5, 0.1734], ["C", 0.6667, 0.8333, 0.1734], ["C", 0.5, 1.0, 0.1734], ["C", 0.6667, 0.3333, 0.1734], ["C", 0.8333, 0.6667, 0.1734], ["C", 0.8333, 0.1667, 0.1734], ["Si", 1.0, 0.5, 0.2136], ["Si", 0.1667, 0.8333, 0.2136], ["Si", 0.0, 0.0, 0.2136], ["Si", 0.1667, 0.3333, 0.2136], ["Si", 0.3333, 0.6667, 0.2136], ["Si", 0.3333, 0.1667, 0.2136], ["Si", 0.5, 0.5, 0.2136], ["Si", 0.6667, 0.8333, 0.2136], ["Si", 0.5, 1.0, 0.2136], ["Si", 0.6667, 0.3333, 0.2136], ["Si", 0.8333, 0.6667, 0.2136], ["Si", 0.8333, 0.1667, 0.2136], ["C", 0.1667, 0.6667, 0.227], ["C", 0.3333, 0.0, 0.227], ["C", 0.1667, 0.1667, 0.227], ["C", 0.3333, 0.5, 0.227], ["C", 0.5, 0.8333, 0.227], ["C", 0.5, 0.3333, 0.227], ["C", 0.6667, 0.6667, 0.227], ["C", 0.8333, 0.0, 0.227], ["C", 0.6667, 0.1667, 0.227], ["C", 0.8333, 0.5, 0.227], ["C", 0.0, 0.8333, 0.227], ["C", 0.0, 0.3333, 0.227], ["H", 0.1667, 0.6667, 0.2497], ["H", 0.3333, 0.0, 0.2497], ["H", 0.1667, 0.1667, 0.2497], ["H", 0.3333, 0.5, 0.2497], ["H", 0.5, 0.8333, 0.2497], ["H", 0.5, 0.3333, 0.2497], ["H", 0.6667, 0.6667, 0.2497], ["H", 0.8333, 0.0, 0.2497], ["H", 0.6667, 0.1667, 0.2497], ["H", 0.8333, 0.5, 0.2497], ["H", 0.0, 0.8333, 0.2497], ["H", 0.0, 0.3333, 0.2497], ["O", 0.4564, 0.1095, 0.663], ["O", 0.2589, 0.7711, 0.8823], ["O", 0.8321, 0.1648, 0.6144], ["O", 0.4897, 0.5208, 0.6156], ["O", 0.4171, 0.8429, 0.717], ["Hf", 0.3451, 0.943, 0.6901], ["O", 0.3611, 0.8915, 0.7791], ["O", 0.1634, 0.2307, 0.7281], ["O", 0.8026, 0.3141, 0.9142], ["O", 0.3074, 0.071, 0.8673], ["O", 0.293, 0.6408, 0.7596], ["O", 0.7997, 0.9259, 0.6759], ["O", 0.9831, 0.2184, 0.7858], ["O", 0.5797, 0.5513, 0.8047], ["O", 0.3529, 0.1752, 0.617], ["O", 0.265, 0.4133, 0.7924], ["Si", 0.676, 0.8945, 0.8858], ["Si", 0.3439, 0.8249, 0.6281], ["Si", 0.826, 0.2346, 0.8881], ["O", 0.5496, 0.6479, 0.6806], ["O", 0.3189, 0.6537, 0.9653], ["O", 0.2128, 0.4823, 0.6575], ["O", 0.0234, 0.0008, 0.9652], ["Si", 0.5846, 0.3204, 0.7442], ["O", 0.2959, 0.2832, 0.844], ["Si", 0.3142, 0.139, 0.9007], ["O", 0.9829, 0.247, 0.8877], ["O", 0.0522, 0.2821, 0.8343], ["Hf", 0.28, 0.0133, 0.7679], ["O", 0.4629, 0.1328, 0.9096], ["Hf", 0.1921, 0.3444, 0.8702], ["O", 0.3113, 0.1043, 0.807], ["O", 0.2827, 0.3116, 0.684], ["O", 0.8357, 0.7021, 0.7115], ["O", 0.7197, 0.8069, 0.9072], ["O", 0.9941, 0.9991, 0.6167], ["O", 0.5369, 0.2602, 0.8407], ["Hf", 0.8481, 0.0183, 0.6393], ["O", 0.81, 0.1716, 0.9649], ["O", 0.4707, 0.3517, 0.7257], ["O", 0.8288, 0.6799, 0.9651], ["O", 0.9667, 0.5303, 0.7493], ["O", 0.1372, 0.8233, 0.6842], ["Hf", 0.5382, 0.9532, 0.8026], ["Si", 0.31, 0.2399, 0.7127], ["O", 0.495, 0.7933, 0.884], ["O", 0.4825, 0.9758, 0.8416], ["O", 0.0532, 0.984, 0.768], ["O", 0.7025, 0.1743, 0.8108], ["Si", 0.9867, 0.8641, 0.7949], ["O", 0.4868, 0.1686, 0.76], ["O", 0.515, 0.5262, 0.964], ["Si", 0.0795, 0.3797, 0.6361], ["Si", 0.3195, 0.6591, 0.8805], ["Si", 0.6978, 0.2947, 0.831], ["O", 0.0098, 0.5048, 0.965], ["O", 0.6329, 0.2933, 0.6177], ["Si", 0.1679, 0.0014, 0.9531], ["O", 0.3631, 0.8192, 0.6608], ["O", 0.7157, 0.3168, 0.7263], ["O", 0.9746, 0.4831, 0.6981], ["Hf", 0.4332, 0.9675, 0.8797], ["O", 0.1661, 0.34, 0.9657], ["O", 0.1975, 0.8257, 0.6161], ["O", 0.4609, 0.7437, 0.8089], ["O", 0.2897, 0.5493, 0.8549], ["O", 0.9858, 0.2501, 0.6596], ["O", 0.1145, 0.8253, 0.7989], ["O", 0.1577, 0.3232, 0.614], ["O", 0.6718, 0.4575, 0.7647], ["Hf", 0.867, 0.0687, 0.8221], ["O", 0.5283, 0.6857, 0.7407], ["Hf", 0.1212, 0.3671, 0.6961], ["O", 0.0185, 0.4703, 0.6178], ["O", 0.8465, 0.7071, 0.788], ["Hf", 0.4459, 0.5972, 0.7844], ["Hf", 0.4266, 0.4928, 0.6564], ["O", 0.8059, 0.9564, 0.7335], ["Si", 0.3825, 0.6882, 0.7294], ["O", 0.7559, 0.9506, 0.856], ["Hf", 0.0103, 0.6902, 0.7121], ["Si", 0.1043, 0.3656, 0.8034], ["Si", 0.4918, 0.234, 0.6397], ["Hf", 0.1646, 0.4945, 0.9452], ["O", 0.31, 0.1459, 0.9658], ["O", 0.7844, 0.2872, 0.8592], ["O", 0.9508, 0.2783, 0.7281], ["Si", 0.3614, 0.1813, 0.8372], ["O", 0.9651, 0.9547, 0.8196], ["O", 0.5198, 0.3741, 0.6574], ["O", 0.4813, 0.971, 0.6142], ["O", 0.2532, 0.536, 0.9057], ["O", 0.2913, 0.0804, 0.7166], ["O", 0.1821, 0.0096, 0.9189], ["Hf", 0.6549, 0.1828, 0.9432], ["Si", 0.7177, 0.5418, 0.7948], ["O", 0.2929, 0.2766, 0.8995], ["O", 0.1464, 0.8081, 0.7433], ["Hf", 0.9718, 0.1098, 0.7502], ["O", 0.689, 0.857, 0.6162], ["O", 0.7283, 0.9619, 0.7927], ["Si", 0.891, 0.3931, 0.7271], ["O", 0.1661, 0.8574, 0.9656], ["O", 0.7691, 0.4561, 0.8165], ["O", 0.6565, 0.3323, 0.9659], ["O", 0.34, 0.6823, 0.6139], ["O", 0.0775, 0.5008, 0.8014], ["Hf", 0.7099, 0.7841, 0.7071], ["O", 0.6798, 0.0522, 0.8961], ["Hf", 0.6786, 0.692, 0.9444], ["O", 0.6684, 0.8359, 0.9661], ["O", 0.2743, 0.5487, 0.7106], ["O", 0.5042, 0.0099, 0.965], ["Hf", 0.1388, 0.6729, 0.7766]]}, "definitions": "The barrier for holes is the channel's valence edge less the insulator's, and that for electrons is the insulator's conduction edge less the channel's. By our own rule, the glass's valence edge passes over one filled level for every 20 anions, which in oxides usually puts it 0.2 to 0.7 eV under the highest, and with nitrogen can put it further. Its conduction edge passes over up to as many empty levels that are spread over fewer than ten atoms.", "run_times": ["r²SCAN and HSE06 on the channel's crystal (8 atoms): 8 s on 16 vCPUs (Intel Xeon).", "melt, quench and vibrations of the glass with PET-MAD, 6 runs (108 atoms): 848 to 2,033 s each on 4 vCPUs (AMD EPYC, Intel Xeon).", "r²SCAN relaxation of the glass in the DFT code, 6 runs (108 atoms): 125 to 521 s each on 16 vCPUs (AMD EPYC, Intel Xeon).", "levels of the glass in the DFT code, once with HSE06 and twice with dielectric-dependent PBE0, 6 runs (108 atoms): 339 to 556 s each on 16 vCPUs (AMD EPYC).", "melt and quench of the insulator on the channel with PET-MAD, 10 runs (282 atoms): 661 to 1,639 s each on 16 vCPUs (AMD EPYC, Intel Xeon).", "r²SCAN relaxation of the stack in the DFT code, 10 runs (378 atoms): 172 to 456 s each on 16 vCPUs (AMD EPYC, Intel Xeon)."]}